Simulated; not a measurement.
{"formula": "Mg2HfO4", "space_group": "C2/m", "property": "point defect", "of": {"defect": "Nb on Hf's site"}, "method": {"name": "HSE06 supercell at one k-point, with the atoms held where r²SCAN left them after a search in PBEsol, and corrected for its size", "program": "VASP 6.6.1, with our DFT code for the band gap and the permittivities, and pydefect 0.10.1 for the correction"}, "notes": ["Charges from +1 to −1 were calculated, in a supercell of 63 atoms whose images lie 9.8 Å apart. There, at one mean-value k-point, away from Γ, VASP relaxed twelve defect structures with PBEsol, and then, with r²SCAN, the best at each charge that the defect held. A relaxation stops, often at its first step in the second functional, once it is predicted to gain under 4 meV more in the first or 8 meV in the second, and that gain is counted. One that runs out of steps may have up to 50 meV left. The size correction (after Kumagai and Oba) uses a static permittivity of 5.6 to 19.1 by axis.", "Where Nb has a partly filled d or f shell, its levels are less sure, since its structures and spins come from semilocal functionals, and a hybrid too can misplace such a shell.", "Each charge's spin was chosen at a k-point that splits degenerate levels, and in PBEsol unless another came close there, so a higher one may be the true one. Only the nearest neighbours are listed, so longer bonds may be left out.", "The remaining notes are on the crystal's structure and ground state.", "The gap in r²SCAN is typically 20 to 30% too narrow, by our tests."], "caution": "Some of these results are doubtful; see the notes after them.", "values": {"host_band_gap_eV": 5.49, "stable_charges": [1, 0, -1], "transition_levels": [{"charges": "+1/0", "above_valence_band_eV": 3.39, "below_conduction_band_eV": 2.1}, {"charges": "0/-1", "above_valence_band_eV": 4.86, "below_conduction_band_eV": 0.63}]}, "structure": {"cell": {"a": 10.979, "b": 3.302, "c": 5.133, "beta": 106.39}, "sites": [["Mg", "4i", 0.3538, 0, 0.4777], ["Hf", "2a", 0, 0, 0], ["O", "4i", 0.1628, 0, 0.3217], ["O", "4i", 0.4478, 0, 0.2057]], "relaxed_in": "r²SCAN", "starting_structure": "a calculated one from the Alexandria database"}, "ground_state": {"method": "r²SCAN", "program": "our DFT code", "energy_above_hull_meV_per_atom": 90, "magnetic_order": "none"}, "notes_on_the_results": {"notes": ["VASP then ran HSE06 on three of the defect's structures and on the perfect cell, with the atoms held. Those are the states that were stable in r²SCAN or might become so, with any other spin that lay lowest in PBEsol but that neither of the two could hold, and the hybrid hasn't tested any other charge. The valence-band top is the perfect cell's highest level, moved by r²SCAN's step from its k-point to the true top, and the gap of 5.5 eV is HSE06's by our DFT code. These values leave out spin–orbit coupling, which hardly changes the ground state's gap.", "As the Fermi level rises through the gap, the defect's charge goes from +1 to 0, then −1. (+1/0) lies 3.39 eV above the valence-band top and 2.10 eV below the conduction-band bottom. (0/−1) lies 4.86 eV above the valence-band top and 0.63 eV below the conduction-band bottom.", "Counting from the valence-band top, the study from r²SCAN's energies, in the same gap, has (+1/0) at 3.54 eV; (0/−1) at 4.91 eV.", "At a charge of +1, it has 6 O at 2.01 to 2.06 Å, where Hf had 6 O at 2.06 to 2.12 Å. At a charge of 0, with one unpaired electron and 88% of the atoms' spin on one Nb, it has 6 O at 2.02 to 2.17 Å, where Hf had 6 O at 2.06 to 2.12 Å. At a charge of −1, with two unpaired electrons and 94% of the atoms' spin on one Nb, it has 6 O at 2.12 to 2.29 Å, where Hf had 6 O at 2.06 to 2.12 Å.", "HSE06 often makes so wide a gap too narrow, by a few tenths of an eV or, in the widest, by over 2 eV, so levels may lie further from one edge or both than is given, and one just inside the true gap may be missed."], "on_the_method": {"known_error": "Twenty donors' levels were 0.13 eV from measured ones on average, but the eight deeper than 0.1 eV were 0.3 off and the worst 1.2."}}, "run_times": {"this_property": ["Our DFT code, r²SCAN single point (7 atoms, 120 k-points): 6 s on 4 vCPUs (AMD EPYC).", "Our DFT code, HSE06 single point with band energies (7 atoms, 72 k-points, bands at 1 k-point): 24 s on 16 vCPUs (AMD EPYC).", "Our DFT code, r²SCAN single point with band energies (7 atoms, 225 k-points, bands at 4 k-points): 8 s on 4 vCPUs (AMD EPYC).", "Our DFT code, r²SCAN DFPT Γ-point phonons, permittivity and Born charges with their ground state (7 atoms, 120 k-points, further k-points of its own for the field's response): 14 s on 16 vCPUs (AMD EPYC).", "pydefect, finite-size charge corrections, 13 runs: 2 to 4 s each on 4 vCPUs (AMD EPYC), summing to 41 s.", "Its runs, timed or not, include those on the perfect crystal, and the semilocal search for the defect's structures."]}}